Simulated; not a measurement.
{"formula": "USb2O6", "space_group": "C2/m", "property": "Bader charges", "method": {"name": "r²SCAN+rVV10, with Bader's analysis of the density", "program": "our DFT code", "known_error": "In our tests on over 100 crystals, our DFT code's and VASP's mean charges of an element differed by 0.01 e in the median, and by about 0.3 e at most, in perchlorates, where our DFT code's match a calculation with all the electrons."}, "notes": ["Sites are numbered by element in the order of the structure's list, and are given only where an element's atoms differ by 0.05 e or more.", "A Bader charge is not an oxidation state: in a salt it's usually smaller, and in an alloy it also counts how the atoms share the space.", "Our own script averages the atoms' charges, and gives any maximum of the density on a bond between two like atoms of a non-metal or metalloid to those atoms.", "The values leave out spin–orbit coupling.", "The remaining notes are on the crystal's structure and ground state.", "Where empty 5f levels set the gap, that in r²SCAN+rVV10 can be far narrower than a hybrid functional's, and we haven't tested it against measurement.", "With spin–orbit coupling a gap in r²SCAN+rVV10 is usually too narrow, so it needn't be nearer the real one than the gap without."], "values": {"mean_charges_e": {"U": 3.06, "Sb": 1.99, "O": -1.17}, "charges_of_unlike_sites_e": {"O1": -0.99, "O2": -1.3, "O3": -1.23}, "mean_basin_volumes_Å3": {"U": 14.6, "Sb": 18.3, "O": 13.5}}, "structure": {"cell": {"a": 13.542, "b": 3.975, "c": 5.054, "beta": 103.96}, "sites": [["U", "2a", 0, 0, 0], ["Sb", "4i", 0.3085, 0, 0.2646], ["O", "4i", 0.0837, 0, 0.3402], ["O", "4i", 0.1962, 0, 0.9039], ["O", "4i", 0.4321, 0, 0.1277]], "relaxed_in": "r²SCAN+rVV10", "starting_structure": "a measured one from the Crystallography Open Database"}, "ground_state": {"method": "r²SCAN+rVV10", "program": "our DFT code", "energy_above_hull_meV_per_atom": 7, "magnetic_order": "none"}, "run_times": {"this_property": ["Our DFT code, r²SCAN+rVV10 single point with Bader charges (9 atoms, 336 k-points): 29 s on 4 vCPUs (AMD EPYC)."]}}